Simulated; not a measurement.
{"formula": "BaCo2Ge2", "space_group": "I4/mmm", "property": "phonon-limited electrical resistivity", "method": {"name": "An attempt at harmonic phonons and their coupling to the electrons by linear response in r²SCAN, without spin–orbit coupling, and then at the Boltzmann equation, whose result our own script scales to the converged plasma energy", "program": "dft", "known_error": "In our tests it gave 0.35 to 1.6 times the measured resistivities of 37 compounds, and typically 0.85 times."}, "notes": ["By Drude's formula, the resistivity is scaled from the plasma energy on the Fermi surface's mesh to the converged one. The mean free path isn't scaled, and its change with the mesh isn't given. With an eighth of the points on the mesh for the Fermi surface, the resistivity comes out within 1%, and the wire's differs by under 1%. The full mesh's density of states is within 3% of the converged one. The phonons' own mesh wasn't refined. At q = (0.5, 0, 0.5) in the reciprocal axes of the cell that is given, where a distortion would double the primitive cell, the phonons are merely interpolated, so an instability there could be missed.", "The remaining notes are on the crystal's structure and ground state.", "r²SCAN puts the magnetic metals Cr, Fe and Co too low in energy beside many of their compounds, so one that has been made can seem unstable, most of all where that element is among its competing phases.", "r²SCAN can give a metal moments that are too large, or that the real one lacks, and can choose the wrong order."], "caution": "Some of these results are doubtful; see the notes after them.", "structure": {"cell": {"a": 4.107, "c": 11.963}, "sites": [["Ba", "2a", 0, 0, 0], ["Co", "4d", 0, 0.5, 0.25], ["Ge", "4e", 0, 0, 0.3439]], "relaxed_in": "r²SCAN", "starting_structure": "a calculated one from the Materials Project"}, "values": {"resistivity_300K_microohm_cm": null}, "ground_state": {"method": "r²SCAN", "program": "dft", "energy_above_hull_meV_per_atom": 53, "magnetic_order": "antiferromagnetic"}, "notes_on_the_results": {"notes": ["No value is given. The ground state has moments, which a run in PBEsol didn't keep, and this calculation is of the crystal without them.", "The run's numbers follow all the same. They may be far off.", "The DFT code relaxed the crystal again in r²SCAN, where its volume is 3.0% smaller and its cell's proportions change by 6%. Linear response gave its harmonic phonons and their coupling to the electrons, on a mesh that stands for a supercell 11 Å wide. The electrons' smearing of 0.4 eV, with which the phonons were calculated, can hide a weak charge-density wave. For the sums over the Fermi surface, the phonons and their coupling were interpolated onto a much denser mesh.", "By the Boltzmann equation, phonons give a perfect crystal 20.3 μΩ cm at 300 K, as the inverse of its mean conductivity. It is 27.3 in the plane of a and b, and 13.4 along c.", "Carriers, in r²SCAN: a plasma energy of 2.77 eV, 0.29 states per eV per atom at the Fermi level, and a root mean square speed of 0.45 × 10⁶ m/s. The plasma energy is a root mean square over directions. It is 2.42 in the plane of a and b, and 3.37 along c.", "Scattering: λ = 0.12, and λ_tr = 0.13 with each collision counted by how much it turns the current. Half of λ_tr comes from phonons under 14.1 meV. The lifetime, by Drude's formula, is 31.5 fs.", "In μΩ cm, the resistivity is 1207 λ_tr over the square of the plasma energy in eV, times 0.96 for how fully 300 K excites the phonons, and times 1.03 for the rest: the current favours the states that scatter least, and the bands change within kT of the Fermi level. With only the temperature and the phonons' excitation changed, as in Ziman's formula, it rises by 0.363% per K at 300 K, and falls to 3.30 μΩ cm at 77 K, where that formula errs high. Half of the resistivity at 77 K comes from phonons under 12.5 meV.", "The mean free path, weighted by the current, is 14.9 nm. A square wire 8 nm wide along c, the best of three directions at right angles, would have 28.1 μΩ cm, if its walls scatter every electron diffusely. Wires in other directions may differ: in our two tests on cubic metals, they gave up to 7% more in NiAl, and about twice as much in ReO₃.", "The remaining notes are on the crystal's structure and ground state.", "In its magnetic order, a distortion strains the crystal by up to 0.6%, which is averaged out in the structure that is given."]}, "run_times": {"this_property": ["r²SCAN single point, 2 runs (5 atoms): 5 s (100 k-points) and 12 s (972 k-points) on 4 vCPUs.", "r²SCAN relaxation (5 atoms, 400 k-points, 6 steps): 11 s on 4 vCPUs (AMD EPYC).", "r²SCAN DFPT electron–phonon coupling with its ground state, Boltzmann resistivity and Eliashberg equations (5 atoms, 432 k-points, 16-point q-mesh, 8,192-point fine k- and q-mesh): 59 min on 16 vCPUs (AMD EPYC).", "Together these used 16 vCPU-hours."]}}